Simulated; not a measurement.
{"formula": "K4In2Si8O21", "space_group": "P2_1/c", "property": "effective masses", "method": {"name": "r²SCAN without spin–orbit coupling or phonons, as the bare bands' conductivity masses, averaged over each edge's carriers at 300 K", "program": "The DFT code and BoltzTraP2 26.3.1", "known_error": "We have no test on bands as narrow as its holes', whose masses depend strongly on the functional, and whose real carriers often hop as small polarons, while in our tests the electrons' masses of 12 semiconductors were 8% off HSE06's."}, "notes": ["A carrier's mass is the harmonic mean over directions.", "The distance to the next band is the least at one k-point, among the states within 0.1 eV of the edge.", "A density-of-states mass gives the effective density of states at 300 K, and can lie under the conductivity mass where a band isn't parabolic.", "Values are capped at 50 mₑ. A heavier mass is only rough, and the interpolation's noise can make it far too light.", "Coordinates of k are in the reciprocal axes of the conventional cell.", "The remaining notes are on the crystal's structure and ground state.", "The gap in r²SCAN is typically 20 to 30% too narrow, by our tests."], "structure": {"cell": {"a": 8.393, "b": 11.544, "c": 13.405, "beta": 128.36}, "sites": [["K", "4e", 0.2793, 0.1426, 0.7949], ["K", "4e", 0.2994, 0.5323, 0.8069], ["In", "4e", 0.24, 0.6668, 0.0408], ["Si", "4e", 0.1128, 0.6734, 0.2866], ["Si", "4e", 0.188, 0.542, 0.5042], ["Si", "4e", 0.2069, 0.1311, 0.4981], ["Si", "4e", 0.4759, 0.1639, 0.1653], ["O", "2a", 0, 0, 0], ["O", "4e", 0.0604, 0.1493, 0.5346], ["O", "4e", 0.0994, 0.5608, 0.3564], ["O", "4e", 0.1056, 0.1815, 0.3543], ["O", "4e", 0.1579, 0.7091, 0.8607], ["O", "4e", 0.2878, 0.0028, 0.5089], ["O", "4e", 0.2833, 0.6412, 0.2684], ["O", "4e", 0.297, 0.6534, 0.5905], ["O", "4e", 0.3476, 0.0654, 0.0549], ["O", "4e", 0.4122, 0.2118, 0.5938], ["O", "4e", 0.4608, 0.1535, 0.2778]], "relaxed_in": "r²SCAN", "starting_structure": "a measured one from the Crystallography Open Database"}, "values": {"electron_mass_mₑ": 0.54, "electron_masses_by_direction_mₑ": {"at 3° from the normal to the ab plane": 0.52, "along b": 0.53, "at 3° from a": 0.56}, "electron_density_of_states_mass_mₑ": 0.53, "effective_density_of_conduction_states_at_300_K_per_cm3": 9.7e+18, "conduction_bottom_at": "Γ", "distance_to_the_next_conduction_band_eV": 0.9, "hole_mass_mₑ": 21, "hole_masses_by_direction_mₑ": {"at 2° from a": 8.7, "along b": "over 50", "at 2° from the normal to the ab plane": "over 50"}, "hole_density_of_states_mass_mₑ": 14, "effective_density_of_valence_states_at_300_K_per_cm3": 1.3e+21, "valence_top_at": "zone-boundary point k = (0.5, 0, 0)", "distance_to_the_next_valence_band_eV": 0.0}, "ground_state": {"method": "r²SCAN", "program": "dft", "energy_above_hull_meV_per_atom": 0, "magnetic_order": "none"}, "notes_on_the_results": {"notes": ["Holes, whose edge lies at the zone-boundary point k = (0.5, 0, 0): 8.69 mₑ at 2° from a, 50 along b and 96 at 2° from the normal to the ab plane, with a harmonic mean of 20.6. Their density-of-states mass, with all bands and valleys, is 13.5 mₑ. At the edge's own wavevector, the next band lies 0.03 eV lower. Among the states within 0.1 eV of the edge, that vertical distance falls to zero."]}, "run_times": {"this_property": ["r²SCAN single point with band energies, 7 runs (70 atoms, 12 k-points): from 12 s (bands at 1 k-point) to 3.8 min (bands at 320 k-points) on 16 vCPUs, summing to 11 min.", "BoltzTraP2, band interpolation and Boltzmann transport (70 atoms, 14 bands, 342 irreducible k-points): 10 s on 4 vCPUs (AMD EPYC).", "Together these used 3.0 vCPU-hours."]}}